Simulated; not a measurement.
{"formula": "NiPt2S4", "space_group": "Fd-3m", "property": "spin–orbit splittings at the band edges", "method": {"name": "r²SCAN with spin–orbit coupling", "program": "dft", "known_error": "In our tests on 11 semiconductors with no atom heavier than tellurium, r²SCAN's split-off energies were typically 5% under the measured ones (in Carrier and Wei, arXiv:cond-mat/0403409), while its gaps are usually too narrow, and its spin splittings have had only one test against measurement (Sakano et al., arXiv:1205.3005)."}, "notes": ["The bands, and so the gap, were made self-consistent with spin–orbit coupling, with no atom moved.", "The crystal has an inversion, which with time reversal keeps every level twofold, so no band's spins are split.", "Coordinates of k are in the reciprocal axes of the conventional cell."], "caution": "The crystal's structure or ground state is in some doubt; see the notes after the results.", "values": {"r²SCAN_gap_without_the_coupling_eV": 0.19, "r²SCAN_gap_with_the_coupling_eV": 0.21, "valence_top_at": "Γ", "conduction_bottom_at": "near k = (0.83, 0, 0)", "valence_split_off_energy_eV": 0.008, "valence_spin_splitting_meV": 0, "valence_spin_splitting_coefficient_α_eV_Å": 0, "conduction_spin_splitting_meV": 0, "conduction_spin_splitting_coefficient_α_eV_Å": 0}, "structure": {"origin_choice": 2, "cell": {"a": 9.801}, "sites": [["Ni", "8a", 0.125, 0.125, 0.125], ["Pt", "16d", 0.5, 0.5, 0.5], ["S", "32e", 0.2548, 0.2548, 0.2548]], "relaxed_in": "r²SCAN", "starting_structure": "a calculated one from the Alexandria database"}, "ground_state": {"method": "r²SCAN", "program": "dft", "energy_above_hull_meV_per_atom": 43, "magnetic_order": "none"}, "notes_on_the_results": {"notes": ["Without the coupling, the valence edge at Γ is a threefold level. With it, the edge there is fourfold, counting spins, and a twofold level lies 8.4 meV lower, which is the split-off energy.", "Without the coupling, the conduction edge isn't a threefold level that lies clear of the other bands, so it gets no split-off energy.", "The remaining notes are on the crystal's structure and ground state.", "In r²SCAN, a gap as narrow as this crystal's is often half the real one, or less."]}, "run_times": {"this_property": ["r²SCAN+SOC single point with band energies (14 atoms, 4×4×4 k-mesh, with a search for the band edges over many further k-points): 9 s on 16 vCPUs (AMD EPYC)."]}}